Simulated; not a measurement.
{"defect": "interstitial F", "place": "0.1 Å into the amorphous Al₂O₃ from interface 1, amorphous InGaZn₄O₇ under amorphous Al₂O₃", "stack": "amorphous Al₂O₃ on amorphous InGaZn₄O₇", "series": ["an interstitial at one place by the interface (at atom O255) in a stack of amorphous Al₂O₃ on amorphous InGaZn₄O₇, by its element", "interstitial F in a stack of amorphous Al₂O₃ on amorphous InGaZn₄O₇, by its depth at interface 1, amorphous InGaZn₄O₇ under amorphous Al₂O₃"], "model": "The clean cell has 273 atoms and is 11.0 × 11.0 Å in the plane. It repeats 14 Å of amorphous InGaZn₄O₇ and 11 Å of amorphous Al₂O₃, with no vacuum. The periodic stack has 14 Å of amorphous InGaZn₄O₇ and 11 Å of amorphous Al₂O₃, with two abrupt interfaces and no hydrogen. Both glasses were melted and quenched together, with walls to keep their cations from mixing, on the learned potential NEP89, and then annealed on the learned potential PET-MAD, while a restraint kept the layers from polarising along the normal. This one was chosen from 10 that r²SCAN relaxed, by their energies, gaps, built-in fields and odd coordinations. r²SCAN aged it by keeping whichever of 490 local disturbances lowered it, and relaxed its atoms and its period at a fixed area. The disorder of so small a cell leaves a built-in field of about 0.6 V/nm in the amorphous Al₂O₃, in r²SCAN. It is one model of many possible local structures.", "method": "Plane-wave PAW DFT in our DFT code, with waves that fade out about a cutoff of 510 eV and end at 561, the one k-point (¼, ¼, ¼) and 0.01 eV of Gaussian smearing. The meta-GGA r²SCAN and the screened hybrid HSE06 each relaxed all the atoms, at a fixed lattice. The learned potential PET-MAD, which knows no charge, relaxed 74 starts near this site and proposed 29 forms. Rough neutral single points, and then the relaxed states' orbitals, suggested which charges could be stable with the Fermi level between about -0.1 and 4.1 eV on HSE06's scale below. No charge past ±4 was tried, nor past ±2 in a cell that differs from the clean one only by an O atom or an added H. r²SCAN relaxed the likeliest forms, and some that were built by rule, with the charge +1, 0 or −1. In each charge that it held, it also relaxed any new form among the lowest two that another learned potential found from those forms and 32 or more distortions. That search had two rounds, whose starts and forms are counted together, repeats included. The second had more and other distortions, and handed up to twice as many forms to r²SCAN. HSE06 relaxed the lowest of them and further starts, with the charge +1, 0 or −1. Each charge's lowest state was then solved again, in every functional, with a free spin and a search for lower electronic states. A charge counts only if it stays at the defect. Its periodic images are removed by this study's own solution of Komsa and Pasquarello's model, with a Gaussian charge and a fitted dipole between layers of calculated permittivity, lined up at the far atoms. As a check, HSE06 relaxed each state again in a cell of twice the area, without that search. A layer's band edges are calculated apart, in the same functional on a k-mesh, and lined up by the potential at its inner atoms. They are the bulk material's, and lack a thin layer's confinement, though a monolayer's are those of the lone sheet. A crystal's have r²SCAN's shift from spin–orbit coupling, which nothing else has, and a glass's lie in the tails of its bands. No energy has vibrations or temperature.", "known_errors": "Against 10 measured levels of dangling bonds at Si and SiC under SiO₂, HSE06 was 0.58 eV off on average (28% of the gap). That failed our check, as it did no better between like cases than predicting no change. On Si its +1/0 levels were on average 0.31 eV too low (28%), and its 0/−1 levels 0.13 eV too high (12%). On SiC those of a C adatom over a second-layer C, which may not be the measured centre, were 2.01 eV too high (62%). Against 46 measured levels of main-group defects in bulk crystals, placed in the middle of such stacks' channels, HSE06 gave a value for 43, and was 0.13 eV off on average (7% of the gap). That missed our marks, but beat predicting no change between like cases. Against 24 measured levels of transition metals placed likewise, HSE06 was 0.18 eV off on average (13% of the gap). That passed our check. Against 9 measured levels in insulators, which are less surely assigned, HSE06 gave a value for 7, and was 0.54 eV off on average (8% of the insulator's calculated gap), mostly too low. That missed our marks, but beat predicting no change between like cases. Against 36 measured valence offsets at insulators, HSE06 was 0.73 eV off on average (36% of their size), mostly too low. That missed our marks, but beat predicting no change between like cases. HSE06's isotropic hyperfine couplings were a median of 22% from 9 measured ones. That missed our marks, but beat predicting no change between like cases. A 4×4 k-mesh moved r²SCAN's formation energies of seven defects by up to 0.03 eV (about 1%) in a stack on Si that is 12 Å wide, and a Si vacancy's by 0.18 eV (about 5%) in one of 11 Å. The search for forms had one round unless the method says two, and it can miss a lower one, above all in a glass. After one round, a harder search put some charge over 0.1 eV lower in r²SCAN in 18 of 70 random defects, by 0.55 eV on average (19% of those formation energies) and up to 1.3. After two, a third round did so in 8 of 50 others, by 0.47 eV on average (23% of those formation energies) and up to 1.0. A state with fewer than two unpaired electrons had our DFT code's light search for lower electronic states, and its standard one lowered none of 180 such states. In 139 defects, VASP's r²SCAN levels on the same structures differed by 0.02 eV on average (0.8% of the first layer's HSE06 gap).", "notes": ["In HSE06 these atoms have left their sites in the clean stack, by up to 2.1 Å: in charge +1, 0 and −1, O255. The energies and levels of such a charge include that rearrangement.", "In HSE06's charge +1 the stack has rebonded well beyond the defect, and an atom over 5 Å away has moved by over 1 Å. Its energy and levels include that rearrangement.", "In HSE06's charge +1 the stack's own anions have bonded to each other (O101–O228), which takes two holes. A level that makes such a bond may be the stack's own, and the search reaches it beside only some defects.", "In HSE06's charge +1, 0 and −1 the added atom has pushed one of the stack's own over 2 Å away. The place given is the added atom's, and the trap may lie several Å from it.", "In HSE06's charge +1, 0 and −1 the atoms that have moved or rebonded reach nearly or right across the cell, so that form may need its own periodic images. ", "The defect may have further levels in its own layer's wider gap, since a charge whose orbital lies in the bands of amorphous InGaZn₄O₇ can't be kept on it here.", "A level within about 1 eV of an edge of amorphous Al₂O₃ may be that of a carrier which the glass traps by itself, beside the defect.", "In HSE06 the valence band of amorphous Al₂O₃ reaches into the gap of amorphous InGaZn₄O₇, to 0.14 eV, so a level or a Fermi level under that lies in that band."], "conventions": "Edges, levels and orbitals count from each functional's own valence edge of amorphous InGaZn₄O₇, where that layer comes nearest to the defect. A formation energy has the Fermi level there, and exchanges atoms with F₂ molecules. Atoms keep their numbers in the clean stack. The near atoms' places count from the defect's centre, with z across the layers. Each is at its periodic image nearest that, so a bond may cross the cell's edge. An IAO charge is an atom's charge in our DFT code's intrinsic atomic orbitals. A distortion includes any shift of whole layers against each other, which so small a cell can exaggerate.", "band_edges_eV": {"HSE06": {"amorphous InGaZn₄O₇": {"valence": 0.0, "conduction": 2.47}, "amorphous Al₂O₃": {"valence": 0.14, "conduction": 5.58}}, "HISS": {"amorphous InGaZn₄O₇": {"valence": 0.0, "conduction": 3.4}, "amorphous Al₂O₃": {"valence": 0.06, "conduction": 6.56}}, "TASK": {"amorphous InGaZn₄O₇": {"valence": 0.0, "conduction": 2.25}, "amorphous Al₂O₃": {"valence": 0.01, "conduction": 6.13}}, "r²SCAN": {"amorphous InGaZn₄O₇": {"valence": 0.0, "conduction": 1.32}, "amorphous Al₂O₃": {"valence": 0.09, "conduction": 4.47}}}, "lowest held charges as the Fermi level rises through the gap of amorphous InGaZn₄O₇": {"HSE06": ["+1", "−1"], "HISS": ["+1", "−1"], "TASK": ["−1"], "r²SCAN": ["0", "−1"]}, "charge_transition_levels": [{"charges": "+1/0", "eV": {"HSE06": 0.94, "HISS": 1.46, "TASK": -0.27, "r²SCAN": -0.34}, "against amorphous InGaZn₄O₇": {"in the gap": ["HSE06", "HISS"], "under the valence edge": ["TASK", "r²SCAN"]}, "in_HSE06": {"both_charges_can_be_the_lowest": false, "mass_weighted_distortion_angstrom_root_u": 12.6, "note": "The two charges differ in their bonds, so the distortion and any relaxation energy include that rebonding, which may have a barrier.", "from the edges of amorphous InGaZn₄O₇, eV": {"over_valence": 0.94, "under_conduction": 1.54}, "from the edges of amorphous Al₂O₃, eV": {"over_valence": 0.79, "under_conduction": 4.64}}}, {"charges": "+1/−1", "eV": {"HSE06": 0.77, "HISS": 1.25, "TASK": -0.32, "r²SCAN": -0.13}, "against amorphous InGaZn₄O₇": {"in the gap": ["HSE06", "HISS"], "under the valence edge": ["TASK", "r²SCAN"]}, "in_HSE06": {"both_charges_can_be_the_lowest": true, "mass_weighted_distortion_angstrom_root_u": 12.5, "note": "The two charges differ in their bonds, so the distortion and any relaxation energy include that rebonding, which may have a barrier.", "from the edges of amorphous InGaZn₄O₇, eV": {"over_valence": 0.77, "under_conduction": 1.7}, "from the edges of amorphous Al₂O₃, eV": {"over_valence": 0.63, "under_conduction": 4.81}}}, {"charges": "0/−1", "eV": {"HSE06": 0.61, "HISS": 1.05, "TASK": -0.36, "r²SCAN": 0.08}, "against amorphous InGaZn₄O₇": {"in the gap": ["HSE06", "HISS", "r²SCAN"], "under the valence edge": ["TASK"]}, "in_HSE06": {"both_charges_can_be_the_lowest": false, "mass_weighted_distortion_angstrom_root_u": 3.6, "from the edges of amorphous InGaZn₄O₇, eV": {"over_valence": 0.61, "under_conduction": 1.86}, "from the edges of amorphous Al₂O₃, eV": {"over_valence": 0.47, "under_conduction": 4.97}, "at the fixed atoms of charge 0": {"vertical_level_eV": 2.13, "relaxation_energy_eV": 1.52}}}], "U = E(q+1) + E(q−1) − 2E(q), in eV, by q": {"0": {"HSE06": -0.33, "HISS": -0.41, "TASK": -0.08, "r²SCAN": 0.42}}, "charge_states": [{"charge": "+1", "formation_energy_eV": {"HSE06": -1.7, "HISS": -2.48}, "in_HSE06": {"net_spin_moment_mu_B": 0, "atoms": [{"atom": "F274", "bonds_angstrom": {"Al144": 1.892, "Zn34": 2.047}, "bond_angles_degrees": [98.6], "iao_charge": -0.62}, {"atom": "Ga4", "bonds_angstrom": {"O104": 1.777, "O77": 1.825, "O215": 1.874, "O115": 1.876}, "bond_angles_degrees": [100.3, 103.5, 103.7, 109.2, 114.2, 124.4], "iao_charge": 1.13, "iao_charge_in_the_clean_stack": 1.13}, {"atom": "O248", "bonds_angstrom": {"Al185": 1.795, "Ga5": 1.846, "Zn34": 1.958}, "bond_angles_degrees": [88.3, 103.2, 116.6], "iao_charge_in_the_clean_stack": -0.84}, {"atom": "Ga9", "bonds_angstrom": {"O258": 1.783, "O247": 1.805, "O77": 1.85, "O237": 1.866}, "bond_angles_degrees": [95.9, 96.5, 113.3, 115.1, 118.0, 119.7], "iao_charge": 1.08, "iao_charge_in_the_clean_stack": 1.06}, {"atom": "O104", "bonds_angstrom": {"Ga4": 1.777, "Al186": 1.789, "Zn38": 1.89}, "bond_angles_degrees": [100.5, 113.0, 140.8], "iao_charge": -0.98, "iao_charge_in_the_clean_stack": -1.06}, {"atom": "Zn24", "bonds_angstrom": {"O203": 1.904, "O255": 2.023, "O247": 2.049, "O237": 2.181, "O273": 2.295}, "iao_charge": 1.54, "iao_charge_in_the_clean_stack": 1.56}, {"atom": "Zn34", "bonds_angstrom": {"O248": 1.958, "O203": 1.981, "O215": 2.02, "F274": 2.047, "O222": 2.172}, "iao_charge": 1.55, "iao_charge_in_the_clean_stack": 1.54}, {"atom": "O255", "bonds_angstrom": {"Al146": 1.831, "Al186": 1.909, "Zn24": 2.023, "Zn38": 2.251}, "bond_angles_degrees": [85.3, 92.8, 94.2, 121.6, 128.3, 133.4], "iao_charge": -1.05, "iao_charge_in_the_clean_stack": -1.07}], "new_bonds_angstrom": {"Ga4–O104": 1.78, "Zn34–F274": 2.05, "Zn38–O255": 2.25, "O87–Al192": 1.82, "O101–O228": 1.49, "Al144–F274": 1.89, "Al148–O246": 1.92, "Al164–O230": 2.26, "Al186–O255": 1.91}, "broken_bonds_angstrom": {"Ga4–O248": 3.44, "Ga9–O104": 3.34, "Zn24–O104": 3.61, "Zn34–O255": 4.4, "O101–Al192": 3.15, "Al144–O255": 3.04, "Al149–O257": 2.78, "Al158–O246": 2.7, "Al168–O228": 2.95}, "largest_move_of_a_host_atom_angstrom": {"within 5 Å": 2.0, "beyond": 1.37}, "included_correction_for_periodic_images_eV": 0.0, "near_atoms_angstrom": {"F274": [0.32, -0.24, 0.18], "Al144": [-0.01, -0.27, 2.04], "Al146": [-1.44, 1.57, -0.19], "O101": [-0.8, 1.38, 1.64], "Zn24": [-1.49, -1.79, -0.14], "O255": [-2.35, 0.02, 0.13], "Zn34": [1.67, -1.77], "O228": [0.66, 1.58, 1.82], "O78": [-1.47, 1.19, -2.13], "O273": [-1.49, -1.29, 2.1], "O203": [0.03, -2.88, 0.18], "O222": [1.68, -1.2, 2.17], "O245": [-0.36, 3.02, -0.37], "Zn53": [0.32, 0.49, -3.02], "O123": [1.75, 1.52, -2.24], "O143": [0.5, -1.43, -2.92], "O215": [3.34, -0.65, 0.25], "Al186": [-3.22, -0.53, 1.74], "O237": [-2.38, -1.99, -2.13], "O248": [2.26, -3.09, -1.25], "Ga5": [2.22, -2.13, -2.83], "Al185": [0.79, -4.05, -0.86], "O247": [-3.12, -2.94, 0.31], "Zn38": [-4.35, 0.88, -0.44], "O104": [-4.74, -0.5, 0.79], "Ga9": [-3.82, -2.89, -1.35], "Ga4": [4.96, -1.58, 0.23], "O115": [4.83, -2.73, 1.71], "O77": [-5.48, -2.09, -1.43], "O258": [-4.28, -4.41, -2.17]}}, "higher_forms_without_the_electronic_search": {"HSE06": [{"net_spin_moment_mu_B": 0, "new_bonds_angstrom": {"Ga4–O104": 1.78, "Zn34–F274": 2.13, "Zn38–O255": 2.2, "O87–Al192": 1.83, "O101–O228": 1.49, "Al146–F274": 1.99, "Al148–O246": 1.92, "Al186–O255": 1.9}, "broken_bonds_angstrom": {"Ga4–O248": 3.4, "Ga9–O104": 3.33, "Zn24–O104": 3.6, "Zn34–O255": 4.21, "O101–Al192": 3.31, "Al144–O255": 3.18, "Al158–O246": 2.69, "Al168–O228": 2.65}}], "r²SCAN": [{"eV_higher": 0.03, "net_spin_moment_mu_B": 0, "new_bonds_angstrom": {"Ga4–O104": 1.78, "Zn34–O248": 2.0, "Zn34–F274": 2.11, "Zn38–O255": 2.19, "O87–Al192": 1.83, "O101–O228": 1.54, "Al146–F274": 1.98, "Al148–O246": 1.92, "Al186–O255": 1.91}, "broken_bonds_angstrom": {"Ga4–O248": 3.37, "Ga9–O104": 3.31, "Zn34–O255": 4.19, "O101–Al192": 3.31, "Al144–O255": 3.18, "Al158–O246": 2.71, "Al168–O228": 2.6}}, {"eV_higher": 0.12, "net_spin_moment_mu_B": 0, "new_bonds_angstrom": {"Ga4–O104": 1.81, "Zn34–O248": 1.94, "Zn34–F274": 2.03, "O87–Al192": 1.81, "O101–O255": 1.53, "Al144–F274": 1.94, "Al148–O246": 1.94, "Al186–O255": 1.96}, "broken_bonds_angstrom": {"Ga4–O248": 3.5, "Ga9–O104": 2.96, "Zn34–O255": 4.44, "O101–Al149": 2.89, "O101–Al192": 2.95, "Al144–O255": 2.79, "Al158–O246": 2.64}}]}}, {"charge": "0", "formation_energy_eV": {"HSE06": -0.77, "HISS": -1.02, "r²SCAN": -1.3}, "in_HSE06": {"net_spin_moment_mu_B": 1, "atoms": [{"atom": "F274", "bonds_angstrom": {"Al146": 1.894, "Al144": 2.041}, "bond_angles_degrees": [98.5], "iao_charge": -0.56}, {"atom": "O255", "bonds_angstrom": {"Al186": 1.932, "Zn24": 2.03, "Al146": 2.06}, "bond_angles_degrees": [96.2, 115.7, 126.9], "iao_charge": -0.64, "iao_charge_in_the_clean_stack": -1.07}, {"atom": "Ga4", "bonds_angstrom": {"O104": 1.807, "O115": 1.846, "O77": 1.858, "O215": 1.88}, "bond_angles_degrees": [95.6, 102.5, 109.8, 112.9, 114.2, 120.5], "iao_charge": 1.13, "iao_charge_in_the_clean_stack": 1.13}, {"atom": "O248", "bonds_angstrom": {"Al185": 1.798, "Ga5": 1.85, "Zn34": 1.969}, "bond_angles_degrees": [88.9, 103.2, 114.9], "iao_charge_in_the_clean_stack": -0.84}, {"atom": "Ga9", "bonds_angstrom": {"O258": 1.777, "O247": 1.806, "O77": 1.842, "O237": 1.885}, "bond_angles_degrees": [94.7, 97.9, 112.2, 115.0, 118.6, 119.5], "iao_charge": 1.08, "iao_charge_in_the_clean_stack": 1.06}, {"atom": "O104", "bonds_angstrom": {"Al186": 1.79, "Ga4": 1.807, "Zn38": 1.899}, "bond_angles_degrees": [108.7, 115.4, 135.9], "iao_charge": -0.93, "iao_charge_in_the_clean_stack": -1.06}, {"atom": "Zn24", "bonds_angstrom": {"O203": 1.844, "O247": 1.992, "O255": 2.03, "O237": 2.17, "O273": 2.268}, "iao_charge": 1.55, "iao_charge_in_the_clean_stack": 1.56}, {"atom": "Zn34", "bonds_angstrom": {"O222": 1.962, "O248": 1.969, "O203": 1.976, "O215": 2.039}, "bond_angles_degrees": [81.5, 83.1, 94.0, 103.2, 146.8, 173.6], "iao_charge": 1.54, "iao_charge_in_the_clean_stack": 1.54}], "new_bonds_angstrom": {"Ga4–O104": 1.81, "Al144–F274": 2.04, "Al146–F274": 1.89, "Al186–O255": 1.93}, "broken_bonds_angstrom": {"Ga4–O248": 3.38, "Ga9–O104": 3.17, "Zn24–O104": 3.55, "Zn34–O255": 4.41, "Al144–O255": 3.03}, "largest_move_of_a_host_atom_angstrom": {"within 5 Å": 2.04, "beyond": 1.14}, "hirshfeld_spins": {"O255": 0.69, "O104": 0.13}, "hyperfine_couplings_MHz": [{"atom": "O255", "isotope": "O-17", "isotropic": -50.0, "principal_values": [-287.0, 67.9, 69.2]}, {"atom": "F274", "isotope": "F-19", "isotropic": 19.2, "principal_values": [-26.8, -26.7, 111.1]}, {"atom": "O104", "isotope": "O-17", "isotropic": -32.4, "principal_values": [-80.1, -8.8, -8.4]}, {"atom": "O273", "isotope": "O-17", "isotropic": -16.9, "principal_values": [-35.5, -7.7, -7.5]}], "localised_orbitals": [{"eV": 1.56, "spin": "down", "filling": 0.0, "share_on_the_near_atoms": 0.77, "largest_shares": {"O255": 0.63, "O104": 0.12}}], "included_correction_for_periodic_images_eV": 0.0, "near_atoms_angstrom": {"F274": [0.0, 0.0, 0.0], "Al146": [-1.2, 1.46, -0.17], "Al144": [0.01, -0.16, 2.04], "O255": [-2.39, -0.19, 0.18], "Zn34": [1.72, -1.79, 0.13], "Zn24": [-1.51, -1.99, -0.1], "O101": [-1.16, 1.41, 1.76], "O228": [1.33, 1.11, 1.88], "O78": [-1.42, 1.12, -2.09], "O273": [-1.47, -1.27, 2.05], "O203": [-2.89, 0.12], "O222": [1.58, -1.34, 2.03], "O245": [-0.19, 2.95, -0.32], "Zn53": [0.35, 0.46, -3.0], "O123": [1.78, 1.54, -2.25], "O143": [0.5, -1.46, -2.91], "O215": [3.29, -0.49, 0.25], "O237": [-2.41, -2.02, -2.08], "Al186": [-3.28, -0.65, 1.83], "O248": [2.32, -3.1, -1.22], "Ga5": [2.23, -2.15, -2.8], "Al185": [0.86, -4.09, -0.85], "O247": [-3.11, -3.11, 0.31], "Zn38": [-4.41, 1.04, -0.38], "O104": [-4.65, -0.52, 0.68], "Ga9": [-3.9, -2.88, -1.3], "Ga4": [4.88, -1.5, 0.31], "O115": [4.81, -2.68, 1.73], "O77": [5.45, -2.06, -1.36], "O258": [-4.34, -4.38, -2.15]}}, "higher_forms_without_the_electronic_search": {"r²SCAN": [{"eV_higher": 0.65, "net_spin_moment_mu_B": 1, "new_bonds_angstrom": {"Zn52–F274": 2.08, "Al168–F274": 1.94}, "broken_bonds_angstrom": {"Ga9–O104": 2.5, "Al168–O222": 2.68}}]}}, {"charge": "−1", "formation_energy_eV": {"HSE06": -0.16, "HISS": 0.03, "r²SCAN": -1.22}, "in_HSE06": {"net_spin_moment_mu_B": 0, "atoms": [{"atom": "F274", "bonds_angstrom": {"Al146": 1.913, "Al144": 2.056}, "bond_angles_degrees": [96.2], "iao_charge": -0.57}, {"atom": "Ga4", "bonds_angstrom": {"O104": 1.771, "O115": 1.854, "O77": 1.865, "O215": 1.884}, "bond_angles_degrees": [99.0, 101.2, 110.1, 110.2, 113.6, 120.8], "iao_charge": 1.12, "iao_charge_in_the_clean_stack": 1.13}, {"atom": "O248", "bonds_angstrom": {"Al185": 1.801, "Ga5": 1.847, "Zn34": 1.984}, "bond_angles_degrees": [88.3, 102.7, 114.6], "iao_charge_in_the_clean_stack": -0.84}, {"atom": "Ga9", "bonds_angstrom": {"O258": 1.782, "O247": 1.8, "O77": 1.846, "O237": 1.876}, "bond_angles_degrees": [96.5, 97.1, 110.0, 116.7, 117.9, 119.8], "iao_charge": 1.08, "iao_charge_in_the_clean_stack": 1.06}, {"atom": "O104", "bonds_angstrom": {"Ga4": 1.771, "Al186": 1.79, "Zn38": 1.896}, "bond_angles_degrees": [99.0, 118.1, 138.0], "iao_charge": -0.99, "iao_charge_in_the_clean_stack": -1.06}, {"atom": "Zn24", "bonds_angstrom": {"O203": 1.868, "O255": 1.968, "O247": 2.046, "O273": 2.222, "O237": 2.227}, "iao_charge": 1.54, "iao_charge_in_the_clean_stack": 1.56}, {"atom": "Zn34", "bonds_angstrom": {"O222": 1.965, "O203": 1.977, "O248": 1.984, "O215": 2.038}, "bond_angles_degrees": [81.3, 83.0, 96.0, 101.1, 142.8, 175.8], "iao_charge": 1.54, "iao_charge_in_the_clean_stack": 1.54}, {"atom": "O255", "bonds_angstrom": {"Al146": 1.896, "Al186": 1.945, "Zn24": 1.968, "Zn38": 2.144}, "bond_angles_degrees": [86.4, 91.6, 99.2, 112.6, 125.9, 141.7], "iao_charge": -1.08, "iao_charge_in_the_clean_stack": -1.07}], "new_bonds_angstrom": {"Ga4–O104": 1.77, "Zn38–O255": 2.14, "Al144–F274": 2.06, "Al146–F274": 1.91, "Al186–O255": 1.95}, "broken_bonds_angstrom": {"Ga4–O248": 3.34, "Ga9–O104": 3.27, "Zn24–O104": 3.65, "Zn34–O255": 4.41, "Al144–O255": 3.15}, "largest_move_of_a_host_atom_angstrom": {"within 5 Å": 2.07, "beyond": 0.32}, "near_atoms_angstrom": {"F274": [0.09, 0.02, 0.01], "Al146": [-1.25, 1.39, -0.13], "Al144": [0.01, -0.16, 2.06], "Zn24": [-1.52, -1.81, -0.09], "Zn34": [1.65, -1.75, 0.11], "O255": [-2.43], "O101": [-1.11, 1.44, 1.84], "O228": [1.35, 1.1, 1.91], "O78": [-1.39, 1.13, -2.14], "O273": [-1.46, -1.26, 2.06], "O203": [0.02, -2.86, 0.06], "O222": [1.56, -1.35, 2.03], "O245": [-0.2, 2.92, -0.31], "Zn53": [0.36, 0.46, -2.98], "O123": [1.81, 1.53, -2.26], "O215": [3.25, -0.49, 0.24], "O143": [0.52, -1.46, -2.93], "Al186": [-3.29, -0.63, 1.73], "O237": [-2.42, -2.04, -2.12], "O248": [2.31, -3.08, -1.2], "Ga5": [2.24, -2.15, -2.79], "Al185": [0.85, -4.07, -0.85], "O247": [-3.12, -3.02, 0.34], "Zn38": [-4.28, 0.91, -0.39], "O104": [-4.8, -0.48, 0.79], "Ga9": [-3.88, -2.85, -1.28], "Ga4": [4.84, -1.51, 0.31], "O115": [4.77, -2.7, 1.73], "O77": [5.45, -2.05, -1.36], "O258": [-4.32, -4.36, -2.12]}}, "higher_forms_without_the_electronic_search": {"r²SCAN": [{"eV_higher": 0.72, "net_spin_moment_mu_B": 0, "new_bonds_angstrom": {"Zn52–F274": 2.02, "Zn61–F274": 2.19, "Al168–F274": 1.93}, "broken_bonds_angstrom": {"Al149–O257": 2.59, "Al168–O222": 2.91}}, {"eV_higher": 0.84, "net_spin_moment_mu_B": 0, "new_bonds_angstrom": {"Ga5–F274": 2.12, "Zn34–F274": 1.88, "Zn52–F274": 2.15, "Zn53–F274": 2.13}}, {"eV_higher": 1.07, "net_spin_moment_mu_B": 0, "new_bonds_angstrom": {"Zn34–F274": 2.04, "Al146–F274": 1.98}, "broken_bonds_angstrom": {"O101–Al146": 2.67, "Al149–O257": 2.48}}]}}], "agreement_of_the_functionals": {"formation_energies_of_one_sign": "2 of 3"}, "run_times": ["r²SCAN relaxation in our DFT code, 21 runs (273 to 274 atoms): 41 to 1,094 s each on 16 vCPUs (AMD EPYC, Intel Xeon).", "search of the defect's forms with the learned potential PET-MAD, 2 runs (274 atoms): 389 to 609 s each on 16 vCPUs (AMD EPYC).", "r²SCAN single point with a search for lower states in our DFT code, 4 runs (273 to 274 atoms): 156 to 683 s each on 16 vCPUs (AMD EPYC, AMD EPYC 9755, Intel Xeon Platinum 8488C).", "r²SCAN rough single points on the proposed forms in our DFT code, 8 runs (274 atoms): 93 to 513 s each on 16 vCPUs (AMD EPYC, AMD EPYC 9755, Intel Xeon).", "relaxations with a learned potential, and not DFT, 6 runs (274 atoms): 12 to 20 s each on one shared H100.", "HSE06 relaxation in our DFT code, 4 runs (273 to 274 atoms): 356 to 1,124 s each on 16 vCPUs (AMD EPYC, Intel Xeon).", "HSE06 single point with a search for lower states in our DFT code (273 atoms): 607 s on 32 vCPUs (AMD EPYC).", "HSE06 relaxation in our DFT code (274 atoms): 1,153 s on 32 vCPUs (AMD EPYC).", "HSE06 single point with a search for lower states in our DFT code, 5 runs (274 atoms): 39 to 80 s each on one H100.", "HISS single point with a search for lower states in our DFT code, 3 runs (274 atoms): 54 to 71 s each on one H100.", "HISS single point with a search for lower states in our DFT code (273 atoms): 625 s on 32 vCPUs (AMD EPYC).", "TASK single point with a search for lower states in our DFT code, 3 runs (274 atoms): 13 to 17 s each on one H100.", "TASK single point with a search for lower states in our DFT code (273 atoms): 135 s on 16 vCPUs (AMD EPYC).", "r²SCAN relaxation in our DFT code (273 atoms): 16 s on one H100.", "HSE06 relaxation in our DFT code (546 atoms): 30 s on one H200.", "HSE06 relaxation in our DFT code, 3 runs (547 atoms): 81 to 246 s each on one H100."]}